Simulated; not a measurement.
{"formula": "K2CaThS4", "space_group": "P2/m", "property": "band gap", "method": {"name": "HSE06, without phonons or spin–orbit coupling, but for the values that name the coupling", "program": "dft", "known_error": "In our tests on 150 semiconductors to which it gave 1 to 4 eV, HSE06 missed the measured gap by 0.3 eV on average, and was up to about 1 eV too narrow in ionic ones."}, "notes": ["The change that spin–orbit coupling makes to the gap is from HSE06 made self-consistent with it.", "Coordinates of k are in the reciprocal axes of the conventional cell."], "structure": {"cell": {"a": 7.136, "b": 4.186, "c": 7.645, "beta": 108.24}, "sites": [["K", "1a", 0, 0, 0], ["K", "1e", 0.5, 0.5, 0], ["Ca", "1f", 0, 0.5, 0.5], ["Th", "1g", 0.5, 0, 0.5], ["S", "2m", 0.2451, 0, 0.7065], ["S", "2n", 0.2703, 0.5, 0.2907]], "relaxed_in": "r²SCAN+rVV10", "starting_structure": "a calculated one from the Alexandria database"}, "values": {"band_gap_eV": 3.24, "gap_type": "indirect", "valence_top_at": "zone-boundary point k = (0.5, 0, −0.5)", "conduction_bottom_at": "Γ", "least_direct_gap_eV": 3.29, "least_direct_gap_at": "Γ", "band_gap_with_spin_orbit_eV": 3.24, "gap_type_with_spin_orbit": "indirect, but nearly direct", "least_direct_gap_with_spin_orbit_eV": 3.27}, "ground_state": {"method": "r²SCAN+rVV10", "program": "dft", "energy_above_hull_meV_per_atom": 10, "band_gap_eV": 2.72, "band_gap_with_spin_orbit_eV": 2.71, "magnetic_order": "none"}, "run_times": {"this_property": ["HSE06 single point with band energies (8 atoms, 48 k-points, bands at 6 k-points): 17 s on 16 vCPUs (Intel Xeon).", "HSE06 single point (8 atoms, 16 k-points): 8 s on 16 vCPUs (Intel Xeon).", "HSE06+SOC single point (8 atoms, 16 k-points): 31 s on 16 vCPUs (Intel Xeon).", "Together these used 15 vCPU-minutes."]}}